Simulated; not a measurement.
{"title": "On fluorinated rutile SnO₂(110), with 9.3 F per nm², one Sn atom takes 4 tfac in exchange for the surface's halide", "sort": "ligand exchange", "process": "A model of a step in thermal atomic layer etching. Materials and reagents are varied systematically, so this pair needn't be a known or workable etch.", "surface": "fluorinated rutile SnO₂(110), with 9.3 F per nm². The reacting atom is one of the top Sn atoms, chosen for its bonds to F. It starts with 5 O and 1 F as neighbours, of which 1 F is terminal.", "notation": "Each energy is that of its equation's right side less the left, so it's negative where energy is released. What isn't in square brackets is a gas. tfac is trifluoroacetylacetonate.", "series": [{"series": "On fluorides and fluorinated surfaces, a metal atom takes 4 tfac in exchange for the surface's halide", "what_changes": "the surface", "here": "fluorinated rutile SnO₂(110), with 9.3 F per nm²"}, {"series": "On fluorinated rutile SnO₂(110), with 9.3 F per nm², one Sn atom takes 4 of an anionic ligand in exchange for the surface's halide", "what_changes": "the ligand", "here": "tfac"}, {"series": "On fluorinated rutile SnO₂(110), with 9.3 F per nm², one Sn atom takes one tfac after another", "what_changes": "their number", "here": 4}, {"series": "On fluorides and fluorinated surfaces, a metal atom takes as many tfac as its valence", "what_changes": "the surface", "here": "fluorinated rutile SnO₂(110), with 9.3 F per nm²"}], "method": {"slab": "The slab was cut from the bulk crystal, with 4 trilayers, of which the lowest 2 are held. Some of the top layer's O were each exchanged for two F, at places that were sought with the learned potential PET-MAD and ranked in r²SCAN+rVV10. Its back has the same ending, which is held too. For this record DFT relaxed all but the 78 held atoms of the slab's 156 (Sn₄₈O₈₄F₂₄), in a periodic cell of 11.71 by 11.71 Å at 70° (1.29 nm²) that is 35 Å high.", "dft": "Plane-wave PAW DFT in our DFT code, with a cutoff of 570 eV (around which the plane waves fade out), the Γ point alone, Gaussian smearing of 0.02 eV and a dipole correction. Each gas is one molecule in a box, at the same cutoff. Structures were converged on r²SCAN+rVV10's own forces, to 0.03 eV/Å unless a doubt says otherwise, by our optimiser, in which a learned potential only chooses the next point. Each energy is then a single point with a search for lower electronic states, magnetic ones included. The values in HSE06-D3(BJ), rev-vdW-DF2, RPBE and ωB97M-V are such single points on r²SCAN+rVV10's structures, and not those methods' own minima or saddles. RPBE has no dispersion term, so can put a state that dispersion binds, as it does a large adsorbed molecule, far too high.", "search": "Each changed surface was searched with the potential PET-MAD-S 1.6, learned from r²SCAN without spin, with D3(BJ) added, in 432 to 768 relaxations from random starts, short hot dynamics, ligands placed anew and hops of anions. Only forms in which every ligand is whole and bonded to the reacting atom, and no other metal atom has moved by over 1.6 Å, were counted. Those counts include a deeper search, from new starts and with more moves of anions, for the surface with 3 tfac on its Sn atom and 3 F fewer, the surface with 4 tfac on its Sn atom and 4 F fewer and the surface without its Sn atom and 4 F. The vacancy was also searched without the limit on moves, which gained 0.1 eV at most. More starts were then made from these states' forms and their relatives' (with other ligands, or more or fewer, on this slab or a like one), and most were first relaxed and ranked with a second learned potential. Such a start led DFT to the given form of [the surface with 3 tfac on its Sn atom and 3 F fewer] and [the surface with 4 tfac on its Sn atom and 4 F fewer]. This record's counts and times leave out that ranking, and the starts that weren't kept. Molecules' shapes and spins were searched with the learned potential OrbMol-v2. DFT relaxed the lowest one or few of each, and its own lowest is given. A lower form may exist."}, "known_errors": ["This sort missed our check against the temperatures at which chlorosilanes and TiCl₄ begin to etch fluoride powders, which tests only an order. Over 17 cases, the energy of an atom's whole removal from one flat face in r²SCAN+rVV10 put 28 of 38 like pairs (74%) in the measured order, where the mark was 75% and chance gives 50%. Those cases rest on seven slabs, and no other ligand or sort of surface was tested.", "A search with twice the effort and another seed led DFT to a form of one of the changed surfaces over 0.1 eV lower in 11 of 46 repeated cases (by up to 1.33 eV). Those repeats were made without any deeper search. On halides, slabs with 1.5 to 2.1 times the atoms changed 12 cases' energies by 0.076 eV on average (2.1% of their mean size), and by at most 0.22. VASP, on the same structures and where it found the same total moments, changed 26 cases' energies by 0.035 eV on average (1.3% of their mean size), and by at most 0.18. A finer k-mesh changed 24 cases' energies by 0.007 eV on average (0.2% of their mean size), and by at most 0.08.", "With two or more ligands on the atom, one search alone can miss a far lower form. ", "Molecules and crystals passed our check of the changes between like cases, against measured or tabulated enthalpies, which include the vibrations that these energies lack. r²SCAN+rVV10's mean errors, with their shares of the enthalpies' mean size, were 0.17 eV (5%) for 19 sublimations of halides, 0.10 eV (9%) for 13 gaseous dimers and adducts, 0.31 eV (33%) for 9 gas reactions that each exchange two to four F for Cl (half of it from InF₃ alone) and 0.33 eV (35%) for 4 reactions that form gaseous acetylacetonates. In the first two groups its values mostly lie above the enthalpies. On r²SCAN+rVV10's structures the four shares were 4, 8, 50 and 52% in HSE06-D3(BJ); 11, 10, 39 and 46% in rev-vdW-DF2; 43, 42, 41 and 53% in RPBE; 4, 5, 35 and 24% in ωB97M-V.", "Energies are electronic ones, extrapolated to no smearing, with no zero-point, thermal or entropy terms and no spin–orbit coupling. They hold for this slab and coverage, and the slab's size wasn't varied for this case.", "These are differences between minima. No barrier was calculated, nor any decomposition of the ligands, and each gas is the one written molecule, though some would condense or form larger ones."], "doubts": ["Binding on this face changes with the number of layers. On the bare slab, split water is bound about 0.1 eV (6%) more weakly than with five or six.", "Some of these results are doubtful; see the notes after them."], "values": [{"quantity": "energy to take up the last ligand from its acid", "definition": "[the surface with 3 tfac on its Sn atom and 3 F fewer] + Htfac → [the surface with 4 tfac on its Sn atom and 4 F fewer] + HF", "eV": {"r²SCAN+rVV10": 0.56, "HSE06-D3(BJ)": 0.7, "rev-vdW-DF2": 0.66, "ωB97M-V": 0.4}}, {"quantity": "energy for the atom to leave with its ligands", "definition": "[the surface with 4 tfac on its Sn atom and 4 F fewer] → [the surface without its Sn atom and 4 F] + Sn(tfac)₄", "eV": {"r²SCAN+rVV10": 4.39, "HSE06-D3(BJ)": 4.3, "rev-vdW-DF2": 3.27, "RPBE": -0.9, "ωB97M-V": 4.77}, "agreement": "The 4 methods with dispersion agree on the sign, and span 1.50 eV, or 34% of r²SCAN+rVV10's value. RPBE, without dispersion, has the opposite sign to r²SCAN+rVV10."}, {"quantity": "energy for the atom to leave as its plain halide", "definition": "[the starting surface] → [the surface without its Sn atom and 4 F] + SnF₄", "eV": {"r²SCAN+rVV10": 5.96, "HSE06-D3(BJ)": 5.73, "rev-vdW-DF2": 4.69, "RPBE": 2.67, "ωB97M-V": 5.98}, "agreement": "The 4 methods with dispersion agree on the sign, and span 1.29 eV, or 22% of r²SCAN+rVV10's value. RPBE, without dispersion, has the same sign as r²SCAN+rVV10."}, {"quantity": "energy of the whole removal from this site", "definition": "[the starting surface] + 4 Htfac → [the surface without its Sn atom and 4 F] + Sn(tfac)₄ + 4 HF", "eV": {"r²SCAN+rVV10": 5.81, "HSE06-D3(BJ)": 5.88, "rev-vdW-DF2": 4.93, "RPBE": 4.47, "ωB97M-V": 5.69}, "agreement": "The 4 methods with dispersion agree on the sign, and span 0.95 eV, or 16% of r²SCAN+rVV10's value. RPBE, without dispersion, has the same sign as r²SCAN+rVV10."}], "notes": ["With 3 tfac, 2 of the surface's own O have changed site. That state's energy includes this, on which the methods can differ much.", "With 3 tfac, the Sn atom has moved 6.3 Å from its site, and is already partly removed.", "In the search for the surface with 4 tfac on its Sn atom and 4 F fewer, the learned potential met a form 0.25 eV below the given one, in which a ligand was no longer bonded to the reacting atom, and which DFT didn't calculate. That form was passed over, so the state may be metastable.", "With 4 tfac, 2 of the surface's own O have changed site. That state's energy includes this, on which the methods can differ much.", "With 4 tfac, the Sn atom has moved 5.7 Å from its site, and is already partly removed."], "states": {"about": "All of these are r²SCAN+rVV10's, unless a key names another method. An atom's number is its place in the cell, and a bonded neighbour is any atom within about 1.3 times the sum of the covalent radii. A slab's gap and edges are those of the whole thin slab at its k-points, surface states and underside included, so they aren't the material's own. Where a molecule has no bound empty level, its LUMO is a state of its box. The dipole is the whole cell's, and is positive where its positive end is on top. Numbers differ from state to state. Positions are those of the reacting atom, its ligands and their bonded neighbours, or of the atoms around a vacancy, with the vacuum along +z.", "each": [{"state": "the starting surface", "formula": "Sn₄₈O₈₄F₂₄", "bonded_neighbours_Å": {"Sn139": "F151 1.90, O109 2.09, O123 2.09, O131 2.09, O127 2.09, O121 2.09"}, "bonds_that_tie_it_to_the_surface_Å": {"Sn139": [2.09, 2.09, 2.09, 2.09, 2.09]}, "bader_charges_e": {"Sn139": 2.65}, "gap_eV": {"r²SCAN+rVV10": 2.17, "HSE06-D3(BJ)": 3.29}, "band_edges_from_the_vacuum_eV": {"r²SCAN+rVV10": {"highest_filled": -9.93, "lowest_empty": -7.76}, "HSE06-D3(BJ)": {"highest_filled": -10.93, "lowest_empty": -7.64}}, "dipole_e_Å": -0.01, "positions_Å": "O109 7.16 0.92 16.07; O121 9.24 0.74 18.04; O123 6.62 -1.09 18.04; O127 5.08 1.10 18.04; O131 7.70 2.94 18.04; Sn139 7.16 0.92 18.15; F151 7.16 0.92 20.05"}, {"state": "the surface with 3 tfac on its Sn atom and 3 F fewer", "formula": "Sn₄₈C₁₅H₁₂O₉₀F₃₀", "other_starts_relaxed_by_dft_lie_higher_by_eV": [1.18, 1.33, 1.34, 1.37], "bonded_neighbours_Å": {"Sn139": "O123 2.01, O168 2.02, O154 2.03, O191 2.04, O182 2.06, F152 2.09"}, "bonds_that_tie_it_to_the_surface_Å": {"Sn139": [2.01, 2.09]}, "ligands'_bonds_to_metal_atoms_Å": ["tfac: O154–Sn139 2.03, O163–Sn140 2.15", "tfac: O168–Sn139 2.02, O177–Sn144 2.09", "tfac: O182–Sn139 2.06, O191–Sn139 2.04"], "rise_from_its_starting_place_Å": 2.99, "bader_charges_e": {"Sn139": 2.71, "O154": -1.25, "O163": -1.22, "O168": -1.24, "O177": -1.24, "O182": -1.2, "O191": -1.22, "sum over the ligands": -1.84}, "gap_eV": {"r²SCAN+rVV10": 1.8, "HSE06-D3(BJ)": 2.6}, "dipole_e_Å": 1.97}, {"state": "the surface with 4 tfac on its Sn atom and 4 F fewer", "formula": "Sn₄₈C₂₀H₁₆O₉₂F₃₂", "other_starts_relaxed_by_dft_lie_higher_by_eV": [1.9, 2.23, 2.27, 2.65, 2.66, 2.78, 3.34], "bonded_neighbours_Å": {"Sn139": "O131 1.99, O153 2.07, O204 2.07, O181 2.07, O167 2.09, O176 2.09"}, "bonds_that_tie_it_to_the_surface_Å": {"Sn139": [1.99]}, "ligands'_bonds_to_metal_atoms_Å": ["tfac: O153–Sn139 2.07, O162–Sn144 2.12", "tfac: O167–Sn139 2.09, O176–Sn139 2.09", "tfac: O181–Sn139 2.07, O190–Sn141 2.10", "tfac: O195–Sn140 2.14, O204–Sn139 2.07"], "rise_from_its_starting_place_Å": 3.23, "bader_charges_e": {"Sn139": 2.68, "O153": -1.24, "O162": -1.22, "O167": -1.21, "O176": -1.21, "O181": -1.24, "O190": -1.24, "O195": -1.25, "O204": -1.25, "sum over the ligands": -2.59}, "gap_eV": {"r²SCAN+rVV10": 1.7, "HSE06-D3(BJ)": 2.4}, "band_edges_from_the_vacuum_eV": {"r²SCAN+rVV10": {"highest_filled": -6.69, "lowest_empty": -4.99}, "HSE06-D3(BJ)": {"highest_filled": -7.22, "lowest_empty": -4.82}}, "dipole_e_Å": 1.98, "positions_Å": "O131 6.50 -3.87 19.40; Sn139 6.44 -3.72 21.39; Sn140 4.66 -1.01 18.15; Sn141 8.34 -6.40 18.07; Sn144 5.78 -8.37 18.07; O153 6.09 -5.71 21.82; C154 5.42 -6.47 22.61; C155 5.46 -6.13 24.11; F156 5.21 -7.21 24.87; F157 4.56 -5.20 24.45; F158 6.68 -5.68 24.44; C159 4.69 -7.58 22.25; C160 4.61 -8.15 20.95; C161 3.46 -9.02 20.64; O162 5.53 -7.90 20.12; H163 4.10 -8.05 23.03; H164 3.12 -9.54 21.53; H165 3.64 -9.71 19.82; H166 2.62 -8.37 20.33; O167 6.03 -3.13 23.34; C168 6.69 -2.24 24.00; C169 6.28 -2.21 25.47; F170 6.93 -1.26 26.15; F171 6.51 -3.38 26.07; F172 4.97 -1.95 25.56; C173 7.65 -1.38 23.52; C174 7.97 -1.27 22.15; C175 9.18 -0.51 21.76; O176 7.26 -1.81 21.23; H177 8.19 -0.78 24.23; H178 9.99 -1.24 21.68; H179 9.07 -0.06 20.77; H180 9.45 0.23 22.51; O181 8.42 -4.03 21.89; C182 9.12 -4.91 22.51; C183 9.91 -4.31 23.67; F184 9.09 -4.03 24.70; F185 10.50 -3.17 23.31; F186 10.86 -5.13 24.14; C187 9.18 -6.26 22.31; C188 8.60 -6.93 21.20; C189 8.33 -8.39 21.36; O190 8.31 -6.28 20.17; H191 9.70 -6.86 23.05; H192 9.24 -8.91 21.66; H193 7.61 -8.51 22.17; H194 7.93 -8.83 20.46; O195 4.68 -0.82 20.28; C196 4.12 -0.70 21.41; C197 4.25 0.68 22.07; F198 5.32 0.67 22.91; F199 3.18 1.00 22.84; F200 4.44 1.67 21.21; C201 3.49 -1.66 22.17; C202 3.46 -3.04 21.88; C203 2.36 -3.89 22.43; O204 4.38 -3.63 21.22; H205 2.90 -1.32 23.01; H206 1.42 -3.34 22.46; H207 2.63 -4.19 23.45; H208 2.26 -4.78 21.82"}, {"state": "Htfac", "formula": "C₅H₅O₂F₃", "bonded_neighbours_Å": {"H1": "O11 1.02"}, "bader_charges_e": {"H1": 0.65, "O11": -1.19}}, {"state": "HF", "formula": "HF", "bonded_neighbours_Å": {"H1": "F2 0.92"}, "bader_charges_e": {"H1": 0.72, "F2": -0.72}}, {"state": "the surface without its Sn atom and 4 F", "formula": "Sn₄₇O₈₄F₂₀", "other_starts_relaxed_by_dft_lie_higher_by_eV": [0.21, 0.46], "bonded_neighbours_Å": {"O109": "Sn85 1.97, Sn90 1.98", "O121": "Sn135 1.94, Sn143 1.95", "O131": "Sn136 1.94, Sn143 1.95", "O123": "Sn139 1.95, Sn133 1.95", "O127": "Sn139 1.95, Sn134 1.95", "Sn139": "O123 1.95, O127 1.95, O110 2.01, O126 2.16, O129 2.16", "Sn143": "O131 1.95, O121 1.95, O111 2.01, O122 2.11, O132 2.11", "Sn133": "O123 1.95, O128 2.04, O117 2.05, O115 2.06, F144 2.09, F149 2.15"}, "gap_eV": {"r²SCAN+rVV10": 1.68, "HSE06-D3(BJ)": 2.74}, "dipole_e_Å": 1.01, "positions_Å": "O109 7.17 0.92 16.01; O121 9.44 0.78 18.42; O123 6.51 -1.29 18.44; O127 4.86 1.07 18.44; O131 7.81 3.11 18.42; Sn133 7.75 -2.73 18.02; Sn139 4.66 -0.83 18.03; Sn143 9.67 2.67 18.02"}, {"state": "Sn(tfac)₄", "formula": "SnC₂₀H₁₆O₈F₁₂", "other_starts_relaxed_by_dft_lie_higher_by_eV": [0.06], "bonded_neighbours_Å": {"Sn1": "8 O at 2.13 to 2.21"}, "bader_charges_e": {"Sn1": 2.69, "O2": -1.2, "O11": -1.22, "O16": -1.2, "O25": -1.21, "O30": -1.2, "O39": -1.21, "O44": -1.2, "O53": -1.22}, "homo_lumo_gap_eV": {"r²SCAN+rVV10": 3.39, "HSE06-D3(BJ)": 4.22}, "positions_Å": "Sn1 11.06 10.79 10.94; O2 8.88 11.10 10.93; C3 8.23 12.18 10.81; C4 6.75 12.01 11.19; F5 6.19 11.03 10.47; F6 6.03 13.13 10.99; F7 6.65 11.68 12.49; C8 8.69 13.42 10.41; C9 10.03 13.63 10.05; C10 10.48 14.99 9.62; O11 10.93 12.74 10.06; H12 8.00 14.24 10.37; H13 11.14 15.40 10.39; H14 9.65 15.67 9.46; H15 11.07 14.90 8.70; O16 12.15 10.79 9.02; C17 13.36 11.10 8.84; C18 13.79 10.88 7.38; F19 15.07 11.19 7.15; F20 13.04 11.63 6.56; F21 13.61 9.59 7.04; C22 14.29 11.58 9.75; C23 14.00 11.81 11.10; C24 15.10 12.26 12.01; O25 12.87 11.65 11.66; H26 15.29 11.77 9.40; H27 15.97 12.62 11.47; H28 15.40 11.41 12.64; H29 14.72 13.04 12.68; O30 12.55 9.18 11.15; C31 12.59 8.09 10.51; C32 13.83 7.26 10.86; F33 13.91 6.11 10.18; F34 14.94 7.97 10.58; F35 13.85 6.97 12.16; C36 11.69 7.60 9.58; C37 10.52 8.27 9.19; C38 9.65 7.68 8.12; O39 10.12 9.38 9.64; H40 11.91 6.65 9.12; H41 9.81 8.24 7.20; H42 9.89 6.63 7.93; H43 8.61 7.79 8.40; O44 10.66 12.10 12.67; C45 9.95 11.87 13.69; C46 9.64 13.15 14.49; F47 10.78 13.78 14.82; F48 8.96 12.91 15.61; F49 8.91 13.99 13.74; C50 9.43 10.67 14.12; C51 9.67 9.47 13.44; C52 9.10 8.18 13.96; O53 10.35 9.36 12.37; H54 8.83 10.65 15.02; H55 9.88 7.42 13.97; H56 8.33 7.84 13.26; H57 8.66 8.29 14.95"}, {"state": "SnF₄", "formula": "SnF₄", "bonded_neighbours_Å": {"Sn1": "F5 1.88, F4 1.88, F2 1.88, F3 1.88"}, "bader_charges_e": {"Sn1": 2.72, "F5": -0.68}}]}, "notes_on_the_results": {"doubts": ["In the surface with 3 tfac on its Sn atom and 3 F fewer the ligands come within 3.0 Å of their periodic images, so its energy is that of a crowded layer.", "In the surface with 4 tfac on its Sn atom and 4 F fewer the ligands come within 2.2 Å of their periodic images, so its energy is that of a crowded layer."]}, "run_times": ["r²SCAN+rVV10 relaxation in our DFT code, with the learned potential PET-MAD choosing the steps, 19 runs (151 to 208 atoms): 72 to 584 s each on 16 vCPUs (AMD EPYC, AMD EPYC 9755, Intel Xeon, Intel Xeon 6975P-C).", "r²SCAN+rVV10 single point in our DFT code, with a search for lower electronic states, 19 runs (151 to 208 atoms): 98 to 259 s each on 16 vCPUs (AMD EPYC, AMD EPYC 9755, Intel Xeon, Intel Xeon 6975P-C).", "search for low forms with the learned potential PET-MAD and D3(BJ), 11 runs (151 to 208 atoms): 2,344 to 9,913 s each on 16 vCPUs (AMD EPYC, Intel Xeon).", "search for low forms with the learned potential PET-MAD and D3(BJ) (156 atoms): 2,001 s on 32 vCPUs (Intel Xeon).", "rev-vdW-DF2 single point in our DFT code, with a search for lower electronic states, 5 runs (151 to 208 atoms): 67 to 256 s each on 16 vCPUs (AMD EPYC, AMD EPYC 9755, Intel Xeon).", "RPBE single point in our DFT code, with a search for lower electronic states, 5 runs (151 to 208 atoms): 55 to 197 s each on 16 vCPUs (AMD EPYC, AMD EPYC 9755, Intel Xeon).", "HSE06-D3(BJ) single point in our DFT code, with a search for lower electronic states (156 atoms): 15 s on one H200.", "ωB97M-V single point in our DFT code, with a search for lower electronic states (156 atoms): 35 s on one H200.", "HSE06-D3(BJ) single point in our DFT code, with a search for lower electronic states, 2 runs (195 to 208 atoms): 26 to 31 s each on one H100.", "ωB97M-V single point in our DFT code, with a search for lower electronic states, 2 runs (195 to 208 atoms): 51 s each on one H100.", "search for a molecule's low forms with the learned potential OrbMol-v2, 4 runs (2 to 57 atoms): 13 to 826 s each on 8 vCPUs (AMD EPYC).", "r²SCAN+rVV10 relaxation of a molecule in our DFT code, with the learned potential OrbMol-v2 choosing the steps, 5 runs (2 to 57 atoms): 12 to 235 s each on 16 vCPUs (AMD EPYC).", "r²SCAN+rVV10 single point of a molecule in our DFT code, with a search for lower electronic states, 3 runs (15 to 57 atoms): 43 to 224 s each on 16 vCPUs (AMD EPYC, Intel Xeon).", "rev-vdW-DF2 single point of a molecule in our DFT code, with a search for lower electronic states, 2 runs (15 to 57 atoms): 20 to 71 s each on 16 vCPUs (AMD EPYC).", "RPBE single point of a molecule in our DFT code, with a search for lower electronic states, 2 runs (15 to 57 atoms): 10 to 68 s each on 16 vCPUs (AMD EPYC, Intel Xeon).", "HSE06-D3(BJ) single point of a molecule in our DFT code, with a search for lower electronic states, 2 runs (5 to 15 atoms): 10 to 19 s each on one H200.", "ωB97M-V single point of a molecule in our DFT code, with a search for lower electronic states, 2 runs (5 to 15 atoms): 13 to 22 s each on one H200.", "r²SCAN+rVV10 single point of a molecule in our DFT code, with a search for lower electronic states, 2 runs (2 to 5 atoms): 32 to 35 s each on 8 vCPUs (AMD EPYC).", "rev-vdW-DF2 single point of a molecule in our DFT code, with a search for lower electronic states, 2 runs (2 to 5 atoms): 18 to 20 s each on 8 vCPUs (AMD EPYC).", "RPBE single point of a molecule in our DFT code, with a search for lower electronic states, 2 runs (2 to 5 atoms): 9 to 10 s each on 8 vCPUs (AMD EPYC).", "HSE06-D3(BJ) single point of a molecule in our DFT code, with a search for lower electronic states (2 atoms): 19 s on 8 vCPUs (AMD EPYC).", "ωB97M-V single point of a molecule in our DFT code, with a search for lower electronic states (2 atoms): 66 s on 8 vCPUs (AMD EPYC).", "HSE06-D3(BJ) single point in our DFT code, with a search for lower electronic states, 2 runs (151 atoms): 732 to 964 s each on 16 vCPUs (AMD EPYC, Intel Xeon).", "ωB97M-V single point in our DFT code, with a search for lower electronic states, 2 runs (151 atoms): 1,204 to 1,850 s each on 16 vCPUs (AMD EPYC, Intel Xeon).", "HSE06-D3(BJ) single point of a molecule in our DFT code, with a search for lower electronic states (57 atoms): 706 s on 16 vCPUs (Intel Xeon).", "a run of our DFT code that needed more memory (57 atoms): 175 s on 16 vCPUs (AMD EPYC).", "ωB97M-V single point of a molecule in our DFT code, with a search for lower electronic states (57 atoms): 44 s on one H100."]}